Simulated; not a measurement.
{"formula": "Hf2AuAl3", "space_group": "Fmmm", "property": "Mössbauer parameters", "of": {"nucleus": "197Au"}, "method": {"name": "r²SCAN", "program": "dft", "known_error": "Those of linear gold(I) were 11 to 38% too small, and those of square-planar gold(III) up to 1.9 mm/s off, most of all where the measured one is near zero."}, "notes": ["Spin–orbit coupling is left out, which can move the gradients at and beside Hf and Au. In our tests it moved some heavy elements' by next to nothing, and Bi's in Bi₂Se₃ by over half.", "The line was fitted to shifts from −1.47 to +2.45 mm/s, so one outside that range may be further off."], "structure": {"cell": {"a": 6.182, "b": 8.885, "c": 15.466}, "sites": [["Hf", "8f", 0.25, 0.25, 0.25], ["Hf", "8g", 0.2461, 0, 0], ["Au", "8i", 0, 0, 0.3332], ["Al", "8i", 0, 0, 0.1677], ["Al", "16m", 0, 0.2473, 0.4163]], "relaxed_in": "r²SCAN", "starting_structure": "a calculated one from the Alexandria database"}, "values": {"sites": {"Au": {"isomer_shift_mm_per_s": null, "quadrupole_splitting_mm_per_s": 0.25, "Vzz_1e21_V_per_m2": 2.34, "asymmetry": 0.01, "Vzz_axis": "along a"}}}, "ground_state": {"method": "r²SCAN", "program": "dft", "energy_above_hull_meV_per_atom": 71, "magnetic_order": "none"}, "notes_on_the_results": {"notes": ["The parameters are for atoms at rest. Velocities are for the γ ray of 77.3 keV. The splitting has the sign of eQVzz, for the ground level's tabulated quadrupole moment Q of +547 mb (Stone, IAEA, INDC(NDS)-0833, 2021).", "At Au the isomer shift comes out as +4.04 mm/s.", "At Au, a coarser mesh of k-points changes the quadrupole splitting by 0.01 mm/s.", "By Löwdin's projections in the DFT code, Au's d orbitals hold 9.51 electrons, and dxy + dx²−y² − (dxz + dyz)/2 − dz² is −0.06, with z along the axis of Vzz. These counts move charge from anions to cations, so they compare only between sites with like neighbours, and to about 0.03 electron. A positive imbalance makes Vzz more positive, but uneven p orbitals, which aren't counted, often outweigh it.", "The isomer shift is against a source in Pt, from the density at the nucleus by a straight line that is fitted to the measured shifts of 12 sites. It misses those by nearly a fifth of their range, so the shift isn't given as a value.", "The remaining notes are on the crystal's structure and ground state.", "The crystal lies 71 meV per atom above another structure of this formula, one from the Materials Project in space group R-3m."]}, "run_times": {"this_property": ["r²SCAN single point with electric field gradients (12 atoms, 1,008 k-points): 93 s on 4 vCPUs (Intel Xeon).", "r²SCAN single point with electric field gradients on a coarser k-mesh as a check (12 atoms, 504 k-points): 26 s on 4 vCPUs (Intel Xeon).", "r²SCAN single point (12 atoms, 504 k-points): 18 s on 16 vCPUs (Intel Xeon).", "Together these used 13 vCPU-minutes."]}}